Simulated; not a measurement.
{"formula": "CaZnCoF6", "space_group": "P-31c", "property": "lattice thermal conductivity", "of": {"temperature_K": 300}, "method": {"name": "the phonons' Boltzmann equation with three-phonon, four-phonon and isotope scattering but none by spins, and wave-like tunnelling between branches, on forces from r²SCAN+U", "program": "The DFT code, phono3py 4.13 and FourPhonon 1.3, with our own scripts for the force constants", "known_error": "In our test of r²SCAN near 300 K on 44 crystals that are bonded in three dimensions, it lay typically 13% above single crystals' measured values and 50% above polycrystals', and one in ten was off by a factor of 2. None of those was a metal or a magnet, or held hydrogen."}, "notes": ["The crystal is taken as perfectly ordered, and any mixing of its elements on one kind of site, as in a solid solution, would usually lower the conductivity, and greatly if their masses differ widely.", "The conductivity is a mean over directions, for the perfect lattice as it is at 0 K, whether or not that survives to this temperature.", "The force constants were fitted to the forces in 78 randomly displaced supercells, with Born charges found by perturbation theory with PBEsol+U, on the crystal as relaxed in that, with a U of 3.32 eV on Co.", "The forces are those of the ferromagnetic state that was calculated, at 0 K. Heat that the spins carry is left out, and so is their scattering of phonons. That scattering would lower the lattice's part, above all where the spins are disordered. In our test at 300 K, MnF₂, MnO and MnTe, and NiO and Fe₂O₃ with a U, came out at 0.7 to 1.4 times their measured conductivities, but Cr₂O₃ at 3.4 times.", "The strongest bonds set the cubic forces' share, which says little of a loosely held atom.", "The carriers' medians are weighted by the heat that each mode carries, and that of the free path needn't be the product of the other two. These medians follow whichever modes still carry the heat, so more scattering can raise them.", "Branches are counted from the lowest at each wavevector.", "The phonons' mesh has 405 wavevectors, and a listed mode's share of the heat is that of all its equivalent wavevectors together. The modes nearest Γ also stand for the longer waves that the mesh misses, so their shares, and those of the lowest frequencies, depend on the mesh.", "Tunnelling between branches is in the conductivity, and is left out of the shares of the heat and of the medians.", "The heat capacity and the diffusivity too are the vibrations' alone.", "Wavevectors q are in the reciprocal axes of the conventional cell.", "The remaining notes are on the crystal's structure and ground state.", "In our tests on five chlorides and bromides, the gap in r²SCAN with a U was up to 1.5 eV too narrow. We have tested no fluoride, whose gap may be several eV too narrow.", "r²SCAN+U can choose the wrong magnetic order, or give one to a crystal that really has none."], "caution": "The crystal's structure or ground state is in some doubt; see the notes after the results.", "structure": {"cell": {"a": 5.285, "c": 9.688}, "sites": [["Ca", "2b", 0, 0, 0], ["Zn", "2c", "1/3", "2/3", 0.25], ["Co", "2d", "2/3", "1/3", 0.25], ["F", "12i", -0.0019, 0.3484, 0.6376]], "relaxed_in": "r²SCAN+U (U = 2.3 eV on Co)", "starting_structure": "a calculated one from the Alexandria database"}, "values": {"conductivity_W_per_m_K": 5.3, "conductivity_by_axis_W_per_m_K": {"a": 5.8, "b": 5.8, "c": 4.3}, "isotopically_pure_conductivity_W_per_m_K": 5.3, "conductivity_in_100_nm_grains_W_per_m_K": 4.0, "conductivity_by_axis_within_one_100_nm_grain_W_per_m_K": {"a": 4.3, "b": 4.3, "c": 3.2}, "frequency_below_which_heat_is_carried_in_100_nm_grains_cm-1": {"50%": 76, "90%": 205}, "percent_of_heat_by_the_lowest_three_branches_in_100_nm_grains": 50, "lattice_thermal_diffusivity_mm2_per_s": 1.9, "isochoric_heat_capacity_MJ_per_m3_K": 2.76, "heat_carriers": {"median_free_path_nm": 23, "median_speed_km_per_s": 2.6, "median_lifetime_ps": 7.3, "percent_of_heat_capacity_that_carries_half_the_heat": 1.0}, "frequency_below_which_heat_is_carried_cm-1": {"50%": 60, "90%": 183}, "percent_of_heat_by_frequency_cm-1": {"0 to 25": 13, "25 to 50": 28, "50 to 75": 20, "75 to 100": 12, "100 to 125": 8, "125 to 150": 4, "150 to 175": 4, "175 to 200": 3, "200 to 225": 2, "225 to 250": 2, "over 250": 4}, "percent_of_heat_by_branch": {"1": 23, "2": 19, "3": 21, "4": 3, "5": 5, "6": 3, "7 to 54": 26}, "modes_that_carry_the_most_heat": [{"branch": 3, "at": "q = (1/9, 0, 0)", "equivalent_wavevectors": 6, "frequency_cm-1": 47, "speed_km_per_s": 5.7, "lifetime_ps": 20, "percent_of_heat": 6.9}, {"branch": 1, "at": "q = (1/9, 0, 1/5)", "equivalent_wavevectors": 12, "frequency_cm-1": 24, "speed_km_per_s": 2.6, "lifetime_ps": 54, "percent_of_heat": 6.4}, {"branch": 2, "at": "q = (1/9, 0, 1/5)", "equivalent_wavevectors": 12, "frequency_cm-1": 32, "speed_km_per_s": 3.3, "lifetime_ps": 24, "percent_of_heat": 4.5}, {"branch": 3, "at": "q = (1/9, 0, 1/5)", "equivalent_wavevectors": 12, "frequency_cm-1": 60, "speed_km_per_s": 5.1, "lifetime_ps": 9.4, "percent_of_heat": 4.3}, {"branch": 1, "at": "q = (1/9, 0, 0)", "equivalent_wavevectors": 6, "frequency_cm-1": 21, "speed_km_per_s": 2.5, "lifetime_ps": 55, "percent_of_heat": 3.7}, {"branch": 2, "at": "q = (1/9, 0, 0)", "equivalent_wavevectors": 6, "frequency_cm-1": 28, "speed_km_per_s": 3.4, "lifetime_ps": 30, "percent_of_heat": 3.5}, {"branch": 3, "at": "q = (0, 0, 1/5)", "equivalent_wavevectors": 2, "frequency_cm-1": 32, "speed_km_per_s": 4.5, "lifetime_ps": 39, "percent_of_heat": 2.5}, {"branch": 1, "at": "q = (1/9, 0, 2/5)", "equivalent_wavevectors": 12, "frequency_cm-1": 37, "speed_km_per_s": 2.7, "lifetime_ps": 19, "percent_of_heat": 1.9}], "heat_capacity_weighted_anharmonic_linewidth_percent_of_frequency": 2.7, "cubic_forces_at_classical_thermal_displacements_percent_of_harmonic": 24, "four_phonon_percent_of_heat_carrying_phonons_scattering": 9, "tunnelling_percent_of_conductivity": 12}, "ground_state": {"method": "r²SCAN+U", "program": "dft", "energy_above_hull_meV_per_atom": 22, "magnetic_order": "ferromagnetic", "kind_of_order_is_decided_in_this_method": false}, "notes_on_the_results": {"notes": ["The conductivity would be 9% higher without four-phonon scattering, and unchanged in the relaxation-time approximation.", "Our own correction for the longest sound waves, which phono3py's mesh samples poorly, gives 12% of the conductivity.", "The grains' walls are taken to scatter every phonon. The conductivity in grains includes 0.61 W/(m K) of tunnelling, which was calculated again with the walls' scattering added to the modes' widths. The values by axis within one grain include tunnelling.", "Tunnelling isn't calculated again for the mean values without four-phonon scattering and with one isotope of each element, but is held at 0.61 W/(m K).", "By the fitted force constants, the lowest optical mode at Γ is 91 cm⁻¹, moving the atoms mostly perpendicular to c, with 45% of its kinetic energy on F, 30% on Zn and 25% on Co; and the lowest mode of the waves that double the cell, at M, is 52 cm⁻¹, with 27% of its kinetic energy on Zn, 26% on Ca, 24% on F and 23% on Co. A mode can be low because its atoms are heavy, so these shares needn't show which atom is held most loosely.", "A separate calculation of its harmonic spectrum, by frozen waves, found no imaginary mode at its own wavevectors.", "The remaining notes are on the crystal's structure and ground state.", "The magnetic order is undecided, since the lowest states are too close to rank with confidence."]}, "run_times": {"this_property": ["Drawing of randomly displaced supercells: 3 s on 4 vCPUs (AMD EPYC).", "r²SCAN+U single point, 82 runs (spin-polarised): from 17 s (54 atoms, 6 k-points) to 85 s (90 atoms, 2×2×2 k-mesh) on 16 vCPUs (AMD EPYC), summing to 55 min.", "PBEsol+U single point, 5 runs (18 atoms, spin-polarised): from 8 s (48 k-points) to 26 s (196 k-points) on 4 vCPUs (AMD EPYC), summing to 62 s.", "PBEsol+U search for the lowest filling of the orbitals, 2 runs (18 atoms, 12 k-points, spin-polarised, light settings): 6 to 46 s each on 4 vCPUs (AMD EPYC).", "PBEsol+U relaxation (18 atoms, 48 k-points, spin-polarised, 5 steps): 20 s on 4 vCPUs (AMD EPYC).", "PBEsol+U single point with band energies (18 atoms, 196 k-points, bands at 53 k-points, spin-polarised): 16 s on 16 vCPUs (AMD EPYC).", "PBEsol+U single point with band energies (18 atoms, 196 k-points, bands at 9 k-points, spin-polarised): 25 s on 4 vCPUs (AMD EPYC).", "PBEsol+U DFPT permittivity and Born charges with their ground state (18 atoms, 48 k-points, spin-polarised): 95 s on 16 vCPUs (AMD EPYC).", "phono3py and FourPhonon, phonon Boltzmann transport with three-phonon scattering and randomly sampled four-phonon processes, after a fit of force constants to given forces (18 atoms, 405 three-phonon q-points): 3.1 min on 16 vCPUs (Intel Xeon).", "Together these used 16 vCPU-hours."]}}